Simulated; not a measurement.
{"formula": "ScWB4", "space_group": "P6/mmm", "property": "orbital make-up of the electronic states", "method": {"name": "r²SCAN, with Löwdin's projections of the states", "program": "our DFT code", "known_error": "In our tests on 61 crystals, our DFT code and VASP agreed within 0.05 eV on a centre and 1 point on a share nine times in ten, but another choice of orbitals often changes a share by 10 to 60% of itself, and typically moves a centre by 0.1 eV, or by 0.3 for an early metal's d and 0.7 for a metal's p."}, "notes": ["Our DFT code projects the states on free atoms' orbitals, made orthogonal by Löwdin's method, and our own script averages over energy, so counts and shares are approximate.", "A shell's centre is the mean energy of the middle 80% of its filled states, over all its element's atoms, and its marks are the means around their 10% and 90% points. Its count includes its share of the bonds, so a formally empty shell has one too.", "Energies are from the Fermi level, and states are counted down to −17 eV. A shell may have gaps between its marks, so its centre is a mean and needn't be a level. Weight in a distant band can pull a mark far out, and the centre too.", "Densities of states are of both spins, and are converged to about 5%, except beside narrow peaks and in dips. Those at the Fermi level are averaged over about 0.1 eV, so beside a steep edge they take in its tail.", "The rest of the states lies in shells that aren't named, such as most elements' outer s, or in no orbital, as between the atoms. Most metals' empty p shells aren't projected on, so their neighbours' counts and shares take in part of that weight.", "The d shell of Sc is wide enough to take in part of the neighbours' states, so its weight in the filled states and at the Fermi level can be too high.", "These states are calculated without spin–orbit coupling, which would split W 5d."], "caution": "The crystal's structure or ground state is in some doubt; see the notes after the results.", "values": {"filled_shells": {"Sc 3d": {"electrons_per_atom": 2.0, "centre_eV": -3.52, "lower_mark_eV": -9.1, "upper_mark_eV": -0.9}, "W 5d": {"electrons_per_atom": 4.8, "centre_eV": -4.92, "lower_mark_eV": -10.1, "upper_mark_eV": -1.0}, "B 2p": {"electrons_per_atom": 2.5, "centre_eV": -6.0, "lower_mark_eV": -10.9, "upper_mark_eV": -2.8}}, "states_at_the_fermi_level_per_eV_per_atom": 0.26, "mean_states_per_eV_per_atom_in_ranges_from_the_fermi_level": {"−1.5 to 0 eV": 0.15, "−0.3 to 0 eV": 0.21, "0 to 0.3 eV": 0.33, "0 to 1.5 eV": 0.32}, "shares_at_the_fermi_level_percent": {"W 5d": 49, "B 2p": 29, "Sc 3d": 18, "the rest": 4}, "states_at_the_fermi_level_per_eV_per_atom_of_its_element": {"Sc 3d": 0.28, "W 5d": 0.78, "B 2p": 0.12}}, "structure": {"cell": {"a": 3.064, "c": 6.77}, "sites": [["Sc", "1a", 0, 0, 0], ["W", "1b", 0, 0, 0.5], ["B", "4h", "1/3", "2/3", 0.2588]], "relaxed_in": "r²SCAN", "starting_structure": "a calculated one from the Open Quantum Materials Database"}, "ground_state": {"method": "r²SCAN", "program": "our DFT code", "energy_above_hull_meV_per_atom": 98, "magnetic_order": "none"}, "notes_on_the_results": {"notes": ["Within 1.5 eV of the Fermi level the density of states, per eV and atom and averaged over about 0.1 eV, is highest (0.42) at the upper end of that range. Within 1.5 eV of the Fermi level it is lowest (0.082) at −1.25 eV.", "The remaining notes are on the crystal's structure and ground state.", "Another structure of this formula, one from OQMD in space group Immm, lies 40 meV per atom below the crystal."]}, "run_times": {"this_property": ["Our DFT code, r²SCAN single point with density of states (6 atoms, 1,014 k-points, 6,250-point k-mesh for the density of states): 13 s on 4 vCPUs (AMD EPYC)."]}}